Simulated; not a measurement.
{"formula": "La3MgTi4O12", "space_group": "P1", "property": "Bader charges", "method": {"name": "r²SCAN+U (U = 1.4 eV on Ti), with Bader's analysis of the density", "program": "our DFT code", "known_error": "In our tests on over 100 crystals, our DFT code's and VASP's mean charges of an element differed by 0.01 e in the median, and by about 0.3 e at most, in perchlorates, where our DFT code's match a calculation with all the electrons."}, "notes": ["Sites are numbered by element in the order of the structure's list, and are given only where an element's atoms differ by 0.05 e or more.", "A Bader charge is not an oxidation state: in a salt it's usually smaller, and in an alloy it also counts how the atoms share the space.", "Our own script averages the atoms' charges, and gives any maximum of the density on a bond between two like atoms of a non-metal or metalloid to those atoms.", "The remaining notes are on the crystal's structure and ground state.", "r²SCAN+U can choose the wrong magnetic order, or give one to a crystal that really has none.", "A U can give moments to a compound with one d electron that really has none, as it does the metal SrVO₃, and VO₂, whose ions really pair.", "With a U, an order of the d orbitals can distort a crystal far more than it really does."], "caution": "The crystal's structure or ground state is in some doubt; see the notes after the results.", "structure": {"cell": {"a": 5.522, "b": 5.523, "c": 7.906, "alpha": 90.48, "beta": 90.67, "gamma": 90.25}, "sites": [["La", "1a", 0, 0, 0], ["La", "1a", 0.0811, 0.0118, 0.4993], ["La", "1a", 0.5772, 0.4948, 0.498], ["Mg", "1a", 0.5195, 0.4911, 0.9955], ["Ti", "1a", 0.0416, 0.501, 0.2408], ["Ti", "1a", 0.0491, 0.5025, 0.7577], ["Ti", "1a", 0.5384, 0.9972, 0.2415], ["Ti", "1a", 0.5414, 0.0028, 0.7562], ["O", "1a", 0.0116, 0.5752, 0.5047], ["O", "1a", 0.1224, 0.4391, 0.9902], ["O", "1a", 0.2288, 0.806, 0.7755], ["O", "1a", 0.2386, 0.8096, 0.2209], ["O", "1a", 0.3202, 0.2934, 0.2998], ["O", "1a", 0.3248, 0.3004, 0.6974], ["O", "1a", 0.55, 0.1186, 0.993], ["O", "1a", 0.5498, 0.928, 0.5071], ["O", "1a", 0.7334, 0.6752, 0.1836], ["O", "1a", 0.7367, 0.6827, 0.8135], ["O", "1a", 0.8311, 0.193, 0.2817], ["O", "1a", 0.8453, 0.2143, 0.7189]], "relaxed_in": "r²SCAN+U (U = 1.4 eV on Ti)", "starting_structure": "a calculated one from the Materials Project"}, "values": {"mean_charges_e": {"La": 2.12, "Mg": 1.77, "Ti": 2.12, "O": -1.39}, "charges_of_unlike_sites_e": {"Ti1": 2.06, "Ti2": 2.33, "Ti3": 2.04, "Ti4": 2.06, "O1": -1.37, "O2": -1.38, "O3": -1.36, "O4": -1.38, "O5": -1.37, "O6": -1.34, "O7": -1.43, "O8": -1.39, "O9": -1.45, "O10": -1.43, "O11": -1.38, "O12": -1.35}, "mean_basin_volumes_Å3": {"La": 17.3, "Mg": 5.7, "Ti": 7.6, "O": 12.8}}, "ground_state": {"method": "r²SCAN+U", "program": "our DFT code", "energy_above_hull_meV_per_atom": 47, "magnetic_order": "ferrimagnetic", "kind_of_order_is_decided_in_this_method": false}, "notes_on_the_results": {"notes": ["The remaining notes are on the crystal's structure and ground state.", "The crystal's relaxation began in space group Amm2 with 20 atoms in the primitive cell, and didn't keep that symmetry.", "The magnetic order is undecided, since the runs disagree on how the lowest states rank.", "Against the structure on which the magnetic orders were first compared, the lowest one's relaxation strains the crystal by up to 1.2% and shifts atoms by up to 0.28 Å."]}, "run_times": {"this_property": ["Our DFT code, r²SCAN+U single point with Bader charges (20 atoms, 150 k-points, spin-polarised): 97 s on 16 vCPUs (AMD EPYC)."]}}